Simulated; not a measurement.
{"formula": "V2CuAu", "space_group": "P4mm", "property": "relaxed structure and formation energy", "method": {"name": "r²SCAN", "program": "our DFT code", "known_error": "On magnetic metals in our tests, it missed measured formation enthalpies by 0.08 eV per atom and volumes by 2% on average. Its competing phases and elements may have used any of our builds. Put on one zero, their energies agreed within 0.13 meV per atom in nine of ten, but about one magnetic run in fifty ended in another state."}, "notes": ["A learned potential took the relaxation's first steps, and DFT finished it. No distortion of lower symmetry was looked for, except any that an order of spins or orbitals brings, so the crystal may be unstable against one.", "The values with spin–orbit coupling rest on a further run, with no atom moved and the spins started along c. All the others leave it out. In our tests on six compounds, our DFT code and VASP differed by 0.01 eV per atom on average in the coupling's effect on the formation energy.", "The hull is built from a list of measured and predicted phases of these elements, in the same method. Most of those were relaxed by a learned potential and then loosely by DFT, which in a few left the potential's cell as it was.", "In our tests the cohesive energies of 22 transition metals missed by 0.4 eV per atom on average, and a compound carries its elements' errors in proportion.", "The states at the Fermi level are averaged over about 0.1 eV.", "A label such as V1 counts that element's sites, in the structure's order.", "The formation energy is relative to bcc V, fcc Cu and fcc Au.", "Our list of phases has no other structure of this formula, so none was compared.", "r²SCAN can give a metal moments that are too large, or that the real one lacks, and can choose the wrong order."], "structure": {"cell": {"a": 3.144, "c": 5.805}, "sites": [["V", "1a", 0, 0, 0], ["V", "1b", 0.5, 0.5, 0.2561], ["Cu", "1a", 0, 0, 0.4786], ["Au", "1b", 0.5, 0.5, 0.7366]], "relaxed_in": "r²SCAN", "before_relaxation": {"source": "a calculated one from the Alexandria database", "space_group": "P4mm", "cell": {"a": 3.146, "c": 5.787}, "sites": [["V", "1a", 0, 0, 0], ["V", "1b", 0.5, 0.5, 0.2177], ["Cu", "1a", 0, 0, 0.4578], ["Au", "1b", 0.5, 0.5, 0.715]]}}, "values": {"formation_energy_eV_per_atom": -0.021, "energy_above_hull_meV_per_atom": 77, "cohesive_energy_eV_per_atom": 4.19, "band_gap_eV": 0.0, "states_at_fermi_level_per_eV_per_atom": 0.15, "unenhanced_sommerfeld_coefficient_mJ_per_K2_per_mol_of_atoms": 0.35, "density_g_per_cm3": 10.48, "volume_Å3_per_atom": 14.35, "magnetic_order": "ferrimagnetic", "kind_of_order_is_decided_in_this_method": true, "net_moment_μB_per_formula_unit": 0.0, "formation_energy_with_spin_orbit_eV_per_atom": -0.038, "band_gap_with_spin_orbit_eV": 0.0, "states_at_fermi_level_with_spin_orbit_per_eV_per_atom": null, "dimensions_of_bonding": 3, "is_polar": true, "nearest_neighbours_Å": {"V–Cu": 2.57, "V–V": 2.67, "Cu–Au": 2.68}, "neighbours": {"V1": "8 V (4 at 2.67 and 4 at 3.14 Å), 4 Au at 2.70 Å and 2 Cu at 2.78 and 3.03 Å", "V2": "4 Cu at 2.57 Å, 8 V (4 at 2.67 and 4 at 3.14 Å) and 2 Au at 2.79 and 3.02 Å", "Cu": "6 V (4 at 2.57, 1 at 2.78 and 1 at 3.03 Å) and 4 Au at 2.68 Å", "Au": "4 Cu at 2.68 Å, 6 V (4 at 2.70, 1 at 2.79 and 1 at 3.02 Å) and 4 Au at 3.14 Å"}, "shortest_distances_of_other_pairs_Å": {"Cu–Cu": 3.14}, "lowest_mixture_of_other_formulas": [{"formula": "V3Au", "space_group": "Pm-3n", "share_of_atoms": 0.6, "formation_energy_eV_per_atom": -0.121, "structure_is_from": "the Materials Project"}, {"formula": "Cu", "share_of_atoms": 0.25}, {"formula": "VAu2", "space_group": "Immm", "share_of_atoms": 0.15, "formation_energy_eV_per_atom": -0.168, "structure_is_from": "the Materials Project"}], "energy_above_that_mixture_meV_per_atom": 77}, "notes_on_the_results": {"notes": ["It has no gap, as the valence and conduction bands overlap, by at least 0.50 eV.", "With spin–orbit coupling it has no gap, as the valence and conduction bands, of both spins together, overlap by at least 0.39 eV. Without it there is none, as they overlap by at least 0.50 eV. The two overlaps come from different k-points, so a change in them needn't all be the coupling's."]}, "run_times": {"relaxation_and_ground_state": ["The learned potential PET-OMat, first guess at the structure, which DFT may not use (4 atoms): 9 s on 4 vCPUs (Intel Xeon).", "Our DFT code, r²SCAN single point, 21 runs: from 6 s (4 atoms, 810 k-points, light settings) to 54 s (16 atoms, 196 k-points, spin-polarised, light settings) on 4 vCPUs (AMD EPYC), summing to 7.0 min.", "Our DFT code, r²SCAN single point, 4 runs (spin-polarised): from 18 s (16 atoms, 384 k-points) to 64 s (16 atoms, 256 k-points, light settings) on 16 vCPUs (AMD EPYC), summing to 2.1 min.", "Our DFT code, r²SCAN relaxation, 6 runs (4 atoms, 648 k-points, spin-polarised): from 23 s to 35 s (both of those: 8 steps) on 4 vCPUs (AMD EPYC), summing to 2.8 min.", "Our DFT code, r²SCAN relaxation, 7 runs (spin-polarised): from 13 s (8 atoms, 324 k-points, 7 steps) to 55 s (8 atoms, 350 k-points, 10 steps) on 16 vCPUs (AMD EPYC), summing to 3.5 min.", "Our DFT code, r²SCAN single point (8 atoms, 400 k-points, spin-polarised, light settings): 47 s on 16 vCPUs (AMD EPYC).", "Our DFT code, r²SCAN single point with band energies, 2 runs (4 atoms, 3,600 k-points, spin-polarised): 16 s (bands at 337 k-points) and 24 s (bands at 1,034 k-points) on 16 vCPUs (AMD EPYC).", "Our DFT code, r²SCAN single point with band energies, 2 runs (4 atoms, 3,600 k-points, bands at 17 k-points, spin-polarised): 41 to 42 s each on 4 vCPUs (AMD EPYC).", "Our DFT code, r²SCAN single point with density of states (4 atoms, 2,744 k-points, spin-polarised): 14 s on 16 vCPUs (AMD EPYC).", "Our DFT code, r²SCAN+SOC single point with density of states (4 atoms, 2,744 k-points): 29 s on 16 vCPUs (AMD EPYC).", "Our DFT code, r²SCAN+SOC single point with band energies (4 atoms, 2,744 k-points, bands at 19 k-points): 31 s on 16 vCPUs (AMD EPYC).", "Together these used 3.0 vCPU-hours."]}}